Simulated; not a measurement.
{"subject": "Diffusion of one In adatom on TiN(111), with a full layer of F in the places of the next N", "series": ["Adatoms on TiN(111), with a full layer of F in the places of the next N, in which the adatom changes"], "substrate": "The cell has Ti₄₈F₁₂N₃₆O₁₂ and one adatom, in 10.35 × 10.35 Å at 120°, and is 24.9 Å high. The slab was cut from the bulk crystal, with 7 atomic layers, of which 4 are Ti. The lowest 3 are held at the bulk's places. A held layer of O covers its back. Its lattice constants are r²SCAN+rVV10's. The full, ordered layer is an idealised ending. The clean slab was relaxed in each semilocal method, also from one random shake, which found nothing lower by over 0.02 eV.", "method": {"r²SCAN+rVV10": "Plane-wave PAW in the DFT code, with a cutoff of 570 eV (the middle of a smooth one), 3 × 3 k-points centred on Γ, Gaussian smearing of 0.15 eV extrapolated to zero, and a dipole correction. Sites and saddles were run without spin, unless a test of each found a lower magnetic state. Each site and saddle is converged to 0.03 eV/Å on DFT's own forces, and each saddle's DFT curvature along its path is negative or nearly zero, unless a doubt says otherwise. Forces had an SCF tolerance of 1e-6 eV an atom, which is looser than the default. Each energy had the default, and the program's search for lower electronic states.", "rev-vdW-DF2": "Converged in the same way in the same cell, with a cutoff of 510 eV. Its points began at r²SCAN+rVV10's, and it had no search of its own for other sites or paths.", "RPBE": "Converged in the same way in the same cell, with a cutoff of 510 eV. Its points began at r²SCAN+rVV10's, and it had no search of its own for other sites or paths.", "search": "The learned potential PET-MAD-S v1.6.0, corrected to this case's 13 r²SCAN+rVV10 points, proposed the structures. From 6 unlike places it found 2 sites and traced 1 path between sites. Exchange with the surface's atoms isn't covered. Every energy here is DFT's, but which sites a saddle joins, and the stability of each point in other directions, rest on that corrected potential. Two uncorrected potentials also relaxed starts on and between the surface's caps. DFT tried 1 proposal of theirs, which gave no site under the lowest until then.", "left_out": "The energies have no zero-point or thermal part, and no spin–orbit coupling. The cell is neutral, and the surface has no defects but those named."}, "known_errors": ["Against 87 measured barriers on flat faces, mostly of metals, r²SCAN+rVV10's median error is 26% (0.08 eV), more often too high than too low, which misses our mark of 20%. Between cases that share an adatom or a substrate and differ by over 0.1 eV, it has the right order in 169 of 186 pairs, with a mean error of 47% of the mean difference. The measurements have errors too, and those of different laboratories sometimes differ severalfold. Only 9 of them aren't on metals (Ge(001), Si(001), TiO2(110), graphene), and there the median error is 31% (0.09 eV), or 26% in PBEsol.", "Against 26 measured adsorption energies of metal atoms, nearly all on metals, r²SCAN+rVV10's median error is 26% (0.53 eV; always guessing the measured median gives 15%), and it binds too strongly in 21. That misses our mark of 10%.", "A harder search from other starts, begun on another potential, was made for 19 random cases of this sort (4 slower ones, on the less symmetric faces above all, had not ended, and may do worse). It changed 1 of 18 barriers by over 0.03 eV (+0.12 eV), and 3 more had a value in only one of the searches. Rearranged structures are only met by chance, and it met one over 0.1 eV below the usual search's lowest in 4 of those cases. In one its lowest site was 0.1 eV (3%) lower.", "Thicker or wider slabs of this sort weren't tried with an adatom."], "meanings": "An adsorption energy is from the clean slab and the free atom, and is negative where the atom binds. A barrier for hopping is the highest saddle on the lowest route that was found from the adatom's lowest site to a copy of it, less that site's energy. A structure counts as rearranged, and not as a site, if an atom of the slab has left its place, or if the adatom lies over 2 Å below where it would touch the slab from above (by covalent radii). The capping F isn't counted in that height, so a site may lie between the caps or under them. At a site no such F has come off the slab.", "energies_eV": {"barrier for hopping, in the easiest direction": {"r²SCAN+rVV10": 0.078, "rev-vdW-DF2": 0.056, "RPBE": 0.052}, "adsorption energy": {"r²SCAN+rVV10": -0.91, "rev-vdW-DF2": -1.061, "RPBE": -0.742}}, "agreement_between_methods": ["The barrier for hopping spans 0.026 eV among these 3 methods, or 42% of their mean size.", "The adsorption energy spans 0.319 eV among these 3 methods, or 35% of their mean size.", "They agree on the sign of each energy that more than one of them gives."], "rates_per_second": {"about": "At 25, 100, 250 and 400 °C, for crossing one copy of that saddle from the site that its barrier counts from, by transition-state theory with no tunnelling or recrossing. Every method takes r²SCAN+rVV10's prefactors, which treat the adatom alone, on a held slab, as a quantum harmonic oscillator. The prefactors haven't been checked against measurements, and an error of 0.1 eV in a barrier changes a rate 49-fold at 25 °C and 5.6-fold at 400 °C.", "hopping, in the easiest direction": {"prefactor": "1.2e12, 1.2e12, 1.2e12, 1.2e12 (from vibrations of 1.4, 1.4 and 3.3 THz at the site, and 1.8 and 3.2 THz across the saddle)", "note": "The barrier is under 3 kT from 25 °C in rev-vdW-DF2 and RPBE, and from 100 °C in r²SCAN+rVV10. The motion is then no longer by separate hops, and the rate is only a scale.", "r²SCAN+rVV10": "5.7e10, 1.1e11, 2.1e11, 3.1e11", "rev-vdW-DF2": "1.4e11, 2.1e11, 3.5e11, 4.6e11", "RPBE": "1.6e11, 2.4e11, 3.8e11, 4.9e11", "fastest_over_slowest": "2.8, 2.2, 1.8, 1.6"}}, "routes_in_r²SCAN+rVV10": {"barrier for hopping, in the easiest direction": "Routes of this height span the whole plane. On the corrected potential one of them has 2 moves, of 1.7 and 1.7 Å, and advances by (-2.6, -1.5) Å."}, "sites_and_saddles_in_r²SCAN+rVV10": {"lowest site": {"nearest_neighbours_A": "3 F at 2.46, 2 Ti at 3.68, 1 Ti at 3.74", "height_over_the_clean_slab's_outermost_atom_A": 1.97, "most_displaced_atom_of_the_slab": "F, by 0.20 Å", "adatom's_Bader_charge_e": 0.88, "adatom's_Hirshfeld_moment_muB": 0.0, "change_in_the_work_function_eV": -1.47, "atoms_around_the_adatom_A": "In 0.00 0.00 0.00; F 0.77 -1.34 -1.92; F 0.75 1.50 -1.81; F -1.67 0.10 -1.81; Ti 1.73 0.16 -3.24; Ti -1.01 -1.41 -3.24; Ti -0.92 1.60 -3.25; F 3.38 0.07 -1.90; F -1.75 -2.89 -1.90; F -1.75 3.04 -1.91"}, "saddle of the hop": {"energy_over_the_lowest_site_eV": 0.078, "nearest_neighbours_A": "1 F at 2.38, 1 F at 2.40, 1 F at 3.06, 1 F at 3.27, 1 Ti at 3.42", "height_over_the_clean_slab's_outermost_atom_A": 2.02, "most_displaced_atom_of_the_slab": "F, by 0.18 Å", "adatom's_Bader_charge_e": 0.86, "adatom's_Hirshfeld_moment_muB": 0.0, "change_in_the_work_function_eV": -1.6, "adatom's_rough_share_of_the_motion_along_the_path": 0.95, "atoms_around_the_adatom_A": "In 0.00 0.00 0.00; F 1.22 -0.56 -1.97; F -1.24 0.87 -1.86; F -1.26 -2.03 -1.91; F 1.22 2.34 -1.92; Ti -0.54 -0.61 -3.32; Ti 2.18 0.99 -3.28; Ti -0.45 2.41 -3.29"}, "other site 1": {"energy_over_the_lowest_site_eV": 0.019, "nearest_neighbours_A": "3 F at 2.48, 1 Ti at 3.34", "height_over_the_clean_slab's_outermost_atom_A": 2.03, "most_displaced_atom_of_the_slab": "F, by 0.19 Å", "adatom's_Bader_charge_e": 0.86, "adatom's_Hirshfeld_moment_muB": 0.0, "change_in_the_work_function_eV": -1.52, "atoms_around_the_adatom_A": "In 0.00 0.00 0.00; F -0.81 1.40 -1.87; F -0.81 -1.40 -1.87; F 1.62 0.00 -1.87; Ti 0.00 0.00 -3.34; F -3.42 0.00 -2.05; F 1.72 2.97 -2.05; F 1.71 -2.97 -2.05"}}, "clean_surface": {"work_function_eV": {"r²SCAN+rVV10": 4.28, "rev-vdW-DF2": 4.67, "RPBE": 4.54}, "top_layer's_d_band_centre_from_the_Fermi_level_eV": {"r²SCAN+rVV10": {"Ti": 0.63}}}, "free_atom": {"moment_muB": {"r²SCAN+rVV10": 1.0, "rev-vdW-DF2": 1.0, "RPBE": 1.0}}, "run_times": ["r²SCAN+rVV10 relaxation of a clean slab (108 atoms): 615 s on 16 vCPUs (AMD EPYC).", "search for sites and paths on the learned potential PET-MAD-S v1.6.0 (109 atoms): 302 s on 8 vCPUs (AMD EPYC).", "r²SCAN+rVV10 single points that steer the search in the DFT code, 4 runs (109 atoms): 13 to 24 s each on one H100.", "search for sites and paths on the learned potential PET-MAD-S v1.6.0, corrected to the DFT points so far, 3 runs (109 atoms): 88 to 239 s each on 8 vCPUs (Intel Xeon).", "r²SCAN+rVV10 points that settle a minimum, and its search for lower states, in the DFT code, 3 runs (109 atoms): 63 to 76 s each on one H100.", "r²SCAN+rVV10 points that settle a saddle, and its search for lower states, in the DFT code (109 atoms): 56 s on one H100.", "search for sites between the caps, on the learned potential PET-MAD-S v1.6.0 (109 atoms): 157 s on 16 vCPUs (AMD EPYC).", "search for sites between the caps, on the learned potential PET-OMAD-S v1.0.0 (109 atoms): 45 s on 16 vCPUs (AMD EPYC).", "r²SCAN+rVV10 single point of a clean slab, with the search for lower states, in the DFT code (108 atoms): 613 s on 16 vCPUs (AMD EPYC).", "r²SCAN+rVV10 states of a free atom in the DFT code (1 atoms): 224 s on 8 vCPUs (AMD EPYC).", "r²SCAN+rVV10 single points for the adatom's vibrations in the DFT code, 2 runs (109 atoms): 26 to 29 s each on one H100.", "rev-vdW-DF2 relaxation of a clean slab, 2 runs (108 atoms): 41 to 285 s each on 16 vCPUs (AMD EPYC).", "rev-vdW-DF2 single point of a clean slab, with the search for lower states, in the DFT code (108 atoms): 246 s on 16 vCPUs (AMD EPYC).", "rev-vdW-DF2 states of a free atom in the DFT code (1 atoms): 142 s on 8 vCPUs (AMD EPYC).", "rev-vdW-DF2 points that settle a minimum, and its search for lower states, in the DFT code, 2 runs (109 atoms): 44 to 49 s each on one H100.", "rev-vdW-DF2 points that settle a saddle, and its search for lower states, in the DFT code (109 atoms): 80 s on one H100.", "RPBE relaxation of a clean slab, 2 runs (108 atoms): 29 to 284 s each on 16 vCPUs (AMD EPYC).", "RPBE single point of a clean slab, with the search for lower states, in the DFT code (108 atoms): 239 s on 16 vCPUs (AMD EPYC).", "RPBE states of a free atom in the DFT code (1 atoms): 85 s on 8 vCPUs (Intel Xeon).", "RPBE points that settle a minimum, and its search for lower states, in the DFT code, 2 runs (109 atoms): 42 to 86 s each on one H100.", "RPBE points that settle a saddle, and its search for lower states, in the DFT code (109 atoms): 48 s on one H100."]}